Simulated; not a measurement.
{"formula": "YAuGa", "space_group": "C2/m", "property": "Bader charges", "method": {"name": "r²SCAN, with Bader's analysis of the density", "program": "our DFT code", "known_error": "In our tests on over 100 crystals, our DFT code's and VASP's mean charges of an element differed by 0.01 e in the median, and by about 0.3 e at most, in perchlorates, where our DFT code's match a calculation with all the electrons."}, "notes": ["A Bader charge is not an oxidation state: in a salt it's usually smaller, and in an alloy it also counts how the atoms share the space.", "Our own script averages the atoms' charges, and gives any maximum of the density on a bond between two like atoms of a non-metal or metalloid to those atoms.", "Electrons between the atoms, as in an electride, count as an atom's unless the density has a maximum there.", "The values leave out spin–orbit coupling."], "caution": "The crystal's structure or ground state is in some doubt; see the notes after the results.", "values": {"mean_charges_e": {"Y": 1.76, "Au": -1.45, "Ga": -0.31}, "mean_basin_volumes_Å3": {"Y": 15.6, "Au": 27.0, "Ga": 19.3}}, "structure": {"cell": {"a": 10.456, "b": 4.459, "c": 7.13, "beta": 131.86}, "sites": [["Y", "4i", 0.0371, 0, 0.297], ["Au", "4i", 0.3229, 0, 0.2831], ["Ga", "4i", 0.3422, 0, 0.8945]], "relaxed_in": "r²SCAN", "starting_structure": "a calculated one from the Materials Project"}, "ground_state": {"method": "r²SCAN", "program": "our DFT code", "energy_above_hull_meV_per_atom": 31, "magnetic_order": "none"}, "notes_on_the_results": {"notes": ["The remaining notes are on the crystal's structure and ground state.", "The crystal lies 31 meV per atom above another structure of this formula, one built by analogy with a form of CeAgGa, in space group Imm2."]}, "run_times": {"this_property": ["Our DFT code, r²SCAN single point with Bader charges (6 atoms, 768 k-points): 31 s on 4 vCPUs (AMD EPYC)."]}}